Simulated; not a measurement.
{"formula": "CsLu2CuS4", "space_group": "Cmcm", "property": "orbital make-up of the electronic states", "method": {"name": "r²SCAN, with Löwdin's projections of the states", "program": "our DFT code", "known_error": "In our tests on 61 crystals, our DFT code and VASP agreed within 0.05 eV on a centre and 1 point on a share nine times in ten, but another choice of orbitals often changes a share by 10 to 60% of itself, and typically moves a centre by 0.1 eV, or by 0.3 for an early metal's d and 0.7 for a metal's p."}, "notes": ["Our DFT code projects the states on free atoms' orbitals, made orthogonal by Löwdin's method, and our own script averages over energy, so counts and shares are approximate.", "A shell's centre is the mean energy of the middle 80% of its filled states, over all its element's atoms, and its marks are the means around their 10% and 90% points. Its count includes its share of the bonds, so a formally empty shell has one too.", "Energies are from the valence-band top, and states are counted down to −12 eV, or −17 for Cs 5p, Lu 5d and S 3p. A shell may have gaps between its marks, so its centre is a mean and needn't be a level. Weight in a distant band can pull a mark far out, and the centre too.", "The shares of the highest filled and the lowest empty state are means over any states that are degenerate with them. Those within 0.3 eV can differ, since a flatter band nearby can outweigh that state.", "The rest of the states lies in shells that aren't named, such as most elements' outer s, or in no orbital, as between the atoms. Most metals' empty p shells aren't projected on, so their neighbours' counts and shares take in part of that weight.", "The empty d shell of Cs isn't projected on, so the other atoms' shares take in part of that weight.", "The d shell of Lu is wide enough to take in part of the neighbours' states, so its weight in the filled states can be too high.", "r²SCAN puts Lu's filled 4f levels too high, so their centre is too shallow.", "These states are calculated without spin–orbit coupling, which would split Cs 5p and Lu 4f.", "The remaining notes are on the crystal's structure and ground state.", "r²SCAN puts Cu's and Ag's filled d levels too high, so such a compound's gap is typically 0.6 to 1.1 eV too narrow, and can close."], "structure": {"cell": {"a": 3.935, "b": 13.833, "c": 13.676}, "sites": [["Cs", "4c", 0, 0.1063, 0.25], ["Lu", "8f", 0, 0.3661, 0.0616], ["Cu", "4c", 0, 0.8299, 0.25], ["S", "4a", 0, 0, 0], ["S", "4c", 0, 0.4164, 0.25], ["S", "8f", 0, 0.2553, 0.6033]], "relaxed_in": "r²SCAN", "starting_structure": "a calculated one from the Open Quantum Materials Database"}, "values": {"filled_shells": {"Cs 5p": {"electrons_per_atom": 6.0, "centre_eV": -8.18, "lower_mark_eV": -8.6, "upper_mark_eV": -6.8}, "Lu 5d": {"electrons_per_atom": 1.9, "centre_eV": null, "lower_mark_eV": null, "upper_mark_eV": -1.6}, "Lu 4f": {"electrons_per_atom": 14.0, "centre_eV": -5.0, "lower_mark_eV": -5.1, "upper_mark_eV": -4.9}, "Cu 3d": {"electrons_per_atom": 9.7, "centre_eV": -1.86, "lower_mark_eV": -3.7, "upper_mark_eV": -0.6}, "S 3p": {"electrons_per_atom": 4.9, "centre_eV": -3.13, "lower_mark_eV": -4.9, "upper_mark_eV": -1.1}}, "shares_within_0.3_eV_of_the_valence_band_top_percent": {"S 3p": 48, "Cu 3d": 44, "Lu 5d": 3, "the rest": 4}, "shares_within_0.3_eV_of_the_conduction_band_bottom_percent": {"Lu 5d": 73, "S 3p": 10, "Cu 3d": 2, "the rest": 15}, "shares_of_the_highest_filled_state_percent": {"S 3p": 51, "Cu 3d": 44, "Lu 5d": 3, "the rest": 2}, "shares_of_the_lowest_empty_state_percent": {"Lu 5d": 70, "S 3p": 9, "Cu 3d": 3, "the rest": 17}}, "ground_state": {"method": "r²SCAN", "program": "our DFT code", "energy_above_hull_meV_per_atom": 26, "magnetic_order": "none"}, "notes_on_the_results": {"notes": ["Part of Lu 5d lies far down, among the s bands, which pull its lower mark down to −12.8 eV, and can pull its centre too, which comes out at −4.63 eV, so neither is given as a value.", "The highest energy at which Cs 5p holds most of the states is −7.64 eV, and the next band begins 2.05 eV above that."]}, "run_times": {"this_property": ["Our DFT code, r²SCAN single point with density of states (16 atoms, 147 k-points, 900-point k-mesh for the density of states): 71 s on 16 vCPUs (Intel Xeon)."]}}